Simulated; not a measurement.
{"formula": "TaNi4Ir", "space_group": "F-43m", "property": "magnetic ordering temperature, exchange couplings and magnons", "method": {"name": "r²SCAN linear response, with a classical Monte Carlo", "program": "The DFT code and UppASD 6.0.2"}, "notes": ["The spins are turned slightly, with all the electrons free to relax, and the energy is mapped on E = −Σ J e·e over pairs of unit vectors, so a positive J favours parallel spins.", "The Curie–Weiss temperature is much rougher than an ordering temperature, and can have the wrong sign where couplings compete.", "A coupling's neighbours are the number of such pairs that an atom of its first site has, on average.", "The values leave out spin–orbit coupling."], "caution": "Some of these results are doubtful; see the notes after them.", "values": {"curie_temperature_K": 157, "mean_field_temperature_K": 233, "curie_weiss_temperature_K": 228, "model_keeps_the_order": true, "magnon_bandwidth_meV": 588, "mean_spins_with_what_they_induce_μB": {"Ni": 0.37, "Ir": 0.19}, "chief_couplings": [{"pair": "Ni–Ni", "distance_Å": 2.31, "neighbours": 3, "J_meV": 13.8}, {"pair": "Ni–Ni", "distance_Å": 2.35, "neighbours": 3, "J_meV": 4.6}, {"pair": "Ni–Ni", "distance_Å": 4.04, "neighbours": 12, "J_meV": 0.09}, {"pair": "Ni–Ni", "distance_Å": 4.66, "neighbours": 6, "J_meV": -1.1}, {"pair": "Ni–Ni", "distance_Å": 4.66, "neighbours": 6, "J_meV": -0.2}, {"pair": "Ni–Ni", "distance_Å": 6.16, "neighbours": 12, "J_meV": 0.6}, {"pair": "Ni–Ni", "distance_Å": 7.0, "neighbours": 6, "J_meV": -0.8}, {"pair": "Ni–Ni", "distance_Å": 7.0, "neighbours": 12, "J_meV": -0.1}, {"pair": "Ni–Ir", "distance_Å": 2.73, "neighbours": 3, "J_meV": 2.3}, {"pair": "Ni–Ir", "distance_Å": 4.27, "neighbours": 1, "J_meV": 2.6}]}, "structure": {"cell": {"a": 6.597}, "sites": [["Ta", "4a", 0, 0, 0], ["Ni", "16e", 0.624, 0.624, 0.624], ["Ir", "4c", 0.25, 0.25, 0.25]], "relaxed_in": "r²SCAN", "starting_structure": "a calculated one from the Alexandria database"}, "ground_state": {"method": "r²SCAN", "program": "dft", "energy_above_hull_meV_per_atom": 13, "magnetic_order": "ferromagnetic"}, "notes_on_the_results": {"notes": ["In this calculation it is a metal. The moment on Ta (0.11 μB) counts as induced, and not as a spin. Induced moments are by Hirshfeld's partitioning.", "All of one atom's couplings add up to: Ni +62.8, Ir +47.3 meV. The model fades them out between 12 and 24 Å, and each sum is of the faded ones, though the chief couplings are given whole.", "In the model this order is stable against every small turn, so no spiral, canting or other order lies lower.", "Moments this small change their size as they turn, which the model leaves out, so the temperatures may be wrong by a factor of two or more.", "The magnons are from linear spin-wave theory without anisotropy, and the stiffness D of ħω = Dq² is 643 meV Å². That is an exchange stiffness A of 6.1 pJ/m. But the long waves depend too much on distant couplings for that to be given as a value. The higher magnons would be broadened by the electrons' spin flips. The model holds these small moments at a fixed size, so its magnons may be far off.", "The response is on a k-mesh of 1,331 points, with a smearing of 0.1 eV.", "A metal's distant couplings converge slowly. In our test on 142 metals of up to 16 atoms, by the force theorem, a k-mesh 1.5 times as fine, with the couplings faded out by 36 Å, changed the mean-field temperature by a median 1%. It changed those stiffnesses and magnon speeds that we would give as values by a median 3%, and one in ten by over 14%, and it reversed the order's stability against small turns in 9 of the metals.", "The remaining notes are on the crystal's structure and ground state.", "DFT often gives a metal weak moments that the real one lacks, so this one's may not be real."]}, "run_times": {"this_property": ["r²SCAN single point (6 atoms, 6×6×6 k-mesh, spin-polarised, light settings): 6 s on 4 vCPUs (AMD EPYC).", "r²SCAN single point with exchange couplings (6 atoms, 11×11×11 k-mesh, spin-polarised): 19 min on 8 vCPUs (Intel Xeon).", "UppASD, classical Heisenberg Monte Carlo temperature scan with the model's ground state and spin waves (5 spins and 10,079 couplings per cell, supercells of some thousands of spins): 11 min on 4 vCPUs (AMD EPYC).", "Together these used 3.2 vCPU-hours."]}}